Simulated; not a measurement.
{"formula": "La6RhSe3S2", "space_group": "C2/m", "property": "relaxed structure and formation energy", "method": {"name": "r²SCAN+rVV10", "program": "dft"}, "notes": ["A learned potential took the relaxation's first steps, and DFT finished it. No distortion of lower symmetry was looked for, except any that an order of spins or orbitals brings, so the crystal may be unstable against one.", "The hull is built from a list of measured and predicted phases of these elements, in the same method. Most of those were relaxed by a learned potential and then loosely by DFT, which in a few left the potential's cell as it was.", "In our tests the cohesive energies of 22 transition metals missed by 0.4 eV per atom on average, and a compound carries its elements' errors in proportion.", "The states at the Fermi level are averaged over about 0.1 eV.", "A label such as La1 counts that element's sites, in the structure's order.", "The formation energy is relative to double hcp La, fcc Rh, trigonal Se and orthorhombic S₈.", "Our list of phases has no other structure of this formula, so none was compared."], "values": {"formation_energy_eV_per_atom": -2.067, "energy_above_hull_meV_per_atom": 24, "cohesive_energy_eV_per_atom": 5.85, "band_gap_eV": 0.0, "states_at_fermi_level_per_eV_per_atom": 0.55, "unenhanced_sommerfeld_coefficient_mJ_per_K2_per_mol_of_atoms": 1.29, "density_g_per_cm3": 6.34, "volume_Å3_per_atom": 27.01, "magnetic_order": "none", "dimensions_of_bonding": 3, "is_polar": false, "nearest_neighbours_Å": {"La–Rh": 2.88, "La–S": 2.93, "La–Se": 3.04}, "neighbours": {"La1": "2 S at 2.94 Å, 1 Rh at 2.97 Å and 3 Se (1 at 3.04 and 2 at 3.06 Å)", "La2": "3 S (2 at 2.93 and 1 at 2.95 Å) and 3 Se (2 at 3.04 and 1 at 3.07 Å) [LaS₃Se₃ octahedron]", "La3": "2 Rh at 2.88 Å, 1 S at 2.99 Å and 3 Se (1 at 3.09 and 2 at 3.11 Å)", "Rh": "6 La (4 at 2.88 and 2 at 2.97 Å) [octahedron, angles 87 to 93°]", "Se1": "6 La (2 at 3.07 and 4 at 3.11 Å)", "Se2": "6 La (3 at 3.04, 2 at 3.06 and 1 at 3.09 Å)", "S": "6 La at 2.93 to 2.99 Å"}, "shortest_distances_of_other_pairs_Å": {"La–La": 3.96}, "lowest_mixture_of_other_formulas": [{"formula": "La2SeS", "space_group": "R-3m", "share_of_atoms": 0.667, "formation_energy_eV_per_atom": -2.372, "structure_is_from": "Alexandria"}, {"formula": "LaRh", "space_group": "P6_3/mmc", "share_of_atoms": 0.167, "formation_energy_eV_per_atom": -0.777, "structure_is_from": "Alexandria"}, {"formula": "LaSe", "space_group": "Fm-3m", "share_of_atoms": 0.167, "formation_energy_eV_per_atom": -2.274, "structure_is_from": "the Materials Project"}], "energy_above_that_mixture_meV_per_atom": 24}, "structure": {"cell": {"a": 18.641, "b": 4.192, "c": 8.541, "beta": 103.76}, "sites": [["La", "4i", 0.1643, 0, 0.0904], ["La", "4i", 0.1695, 0, 0.575], ["La", "4i", 0.4977, 0, 0.7672], ["Rh", "2a", 0, 0, 0], ["Se", "2c", 0, 0, 0.5], ["Se", "4i", 0.3321, 0, 0.1683], ["S", "4i", 0.3326, 0, 0.666]], "relaxed_in": "r²SCAN+rVV10", "before_relaxation": {"source": "a calculated one from the Alexandria database", "space_group": "C2/m", "cell": {"a": 18.68, "b": 4.198, "c": 8.607, "beta": 103.87}, "sites": [["La", "4i", 0.1639, 0, 0.0912], ["La", "4i", 0.17, 0, 0.5738], ["La", "4i", 0.4974, 0, 0.7641], ["Rh", "2a", 0, 0, 0], ["Se", "2c", 0, 0, 0.5], ["Se", "4i", 0.3322, 0, 0.1687], ["S", "4i", 0.3329, 0, 0.6666]]}}, "notes_on_the_results": {"notes": ["Through its 3 Se and 2 S, La1 shares edges with 8 La, and corners with 9 La (La–S/Se–La 86 to 180°). Through its 3 Se and 3 S, La2 shares edges with 12 La, and corners with 6 La (La–S/Se–La 179 to 180°). Through its 3 Se and 1 S, La3 shares edges with 5 La, and corners with 10 La (La–S/Se–La 85 to 180°). That count leaves out Rh.", "No lower state came from starting with parallel or opposed spins. The first, coarse run had moments, which died in the relaxation."], "on_the_method": {"known_error": "On compounds with a large volume per atom in our tests, it missed measured formation enthalpies by 0.06 eV per atom and volumes by 1.7% on average. Its competing phases and elements may have used any of our builds. Put on one zero, their energies agreed within 0.13 meV per atom in nine of ten, but about one magnetic run in fifty ended in another state."}}, "run_times": {"relaxation_and_ground_state": ["The learned potential PET-MAD, first guess at the structure, which DFT may not use (12 atoms): 15 s on 4 vCPUs (AMD EPYC).", "r²SCAN+rVV10 single point (12 atoms, 36 k-points, spin-polarised): 38 s on 4 vCPUs (AMD EPYC).", "r²SCAN+rVV10 single point, 10 runs (12 atoms): from 10 s (108 k-points, light settings) to 22 s (108 k-points, spin-polarised, light settings) on 16 vCPUs (AMD EPYC), summing to 2.6 min.", "r²SCAN+rVV10 relaxation, 2 runs (12 atoms, 135 k-points, spin-polarised, 7 steps): 55 to 56 s each on 16 vCPUs (AMD EPYC).", "r²SCAN+rVV10 single point with band energies (12 atoms, 160 k-points, bands at 225 k-points): 23 s on 16 vCPUs (AMD EPYC).", "Together these used 81 vCPU-minutes."]}}